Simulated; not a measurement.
{"formula": "LaY0.25Pd0.75O3", "space_group": "Pnma", "property": "random alloy", "of": {"alloy": "LaY1-xPdxO3", "x": 0.75}, "method": {"name": "r²SCAN on a special quasirandom cell of 80 atoms, at 0 K and without the entropy of mixing", "program": "The DFT code, and icet 4.0 for the arrangement", "known_error": "We have no test on such alloys, and in our tests on eight alloys of two metals, the mixing energy missed the measured or fitted one by 17 meV per atom on average, and by 48 in Cu–Au."}, "notes": ["In our tests two codes' mixing energies differed by up to 1.3 meV per atom, which here would be 0.03 eV in the interaction parameter.", "In our tests on metals, r²SCAN made strong magnets' moments 14% too large on average, and gave moments to many that have no magnetic order, which can also shift a mixing energy.", "Without a U, r²SCAN's gap in a compound with moments on an open d shell can be several times too narrow, or missing.", "The cell holds only 4 Y atoms, so it is a rough stand-in for a random alloy.", "The distances are means over each shared site's 6 nearest atoms."], "caution": "Some of these results are doubtful; see the notes after them.", "values": {"mixing_energy_meV_per_atom": 17.4, "interaction_parameter_eV_per_shared_site": 0.463, "formation_energy_eV_per_atom": -2.535, "net_spin_moment_μB_per_atom": 0.05, "mean_sizes_of_spin_moments_in_atomic_spheres_μB": {"Pd": 0.2}, "density_g_per_cm3": 7.05, "volume_Å3_per_atom": 13.61, "volume_above_vegards_law_percent": 0.5, "mean_nearest_neighbour_distances_Å": {"Y–O": 2.22, "Pd–O": 2.12}}, "structure": {"cell": {"a": 5.992, "b": 7.961, "c": 5.71}, "sites": [["La", "4c", 0.0613, 0.25, 0.485], [{"Y": 0.25, "Pd": 0.75}, "4a", 0, 0, 0], ["O", "4c", 0.4581, 0.25, 0.6088], ["O", "8d", 0.1991, 0.5539, 0.6955]], "relaxed_in": "r²SCAN", "starting_structure": "one between the relaxed LaYO3 and LaPdO3, both begun in the structure of LaYO3, which is a calculated one from the Materials Project"}, "ground_state": {"method": "r²SCAN", "program": "dft", "energy_above_hull_meV_per_atom": 67}, "notes_on_the_results": {"notes": ["The cell has no gap in r²SCAN, so HSE06 wasn't run.", "Among measured and predicted phases the hull is of La2Pd2O5 (P4_2/m), Y2Pd2O7 (Fd-3m), La2O2(O2) (C2/m) and La2O3 (P-3m1), and lies 50 meV per atom below the end members in this structure, from which the mixing energy is taken.", "The mixing energy takes the end members on the cell's own k-points, and would be 17.4 meV per atom with them on their usual meshes. In our tests on small cells of metals, the k-points left errors of up to 4 meV per atom in the mixing energy.", "Neither end member was found to have moments, and the cell was started with parallel spins on Pd. Another cell, which was started without spin, gave a mixing energy of 18.5 meV per atom, at x = 0.75. No other start was tried, so a lower state may exist.", "The structure is the supercell's average, in LaYO3's symmetry, and the atoms lie up to 0.35 Å from its sites. A learned potential took the relaxation's first steps, and DFT finished it.", "The formation energy is relative to double hcp La, fcc Pd (ferromagnetic in r²SCAN, unlike the real metal; the moments lower that metal by about 10 meV per Pd atom), hcp Y (ferromagnetic in r²SCAN, unlike the real metal; the moments lower that metal by about 40 meV per Y atom) and O₂ molecules."]}, "run_times": {"this_property": ["r²SCAN single point, 2 runs (20 atoms): 12 s (36 k-points, spin-polarised) and 16 s (144 k-points) on 4 vCPUs (Intel Xeon 6975P-C).", "r²SCAN relaxation (20 atoms, 36 k-points, 6 steps): 36 s on 4 vCPUs (Intel Xeon Platinum 8259CL).", "r²SCAN single point with band energies, 3 runs (20 atoms, 36 k-points): from 12 s (bands at 15 k-points) to 22 s (bands at 36 k-points) on 4 vCPUs, summing to 54 s.", "The learned potential PET-MAD, first guess at the structure, which DFT may not use (20 atoms): 13 s on 4 vCPUs (AMD EPYC).", "r²SCAN single point, 7 runs (20 atoms): from 17 s (72 k-points, light settings) to 50 s (72 k-points, spin-polarised, light settings) on 4 vCPUs (Intel Xeon), summing to 3.7 min.", "r²SCAN single point, 35 runs: from 11 s (40 atoms, 36 k-points, spin-polarised, light settings) to 6.2 min (80 atoms, 100 k-points) on 16 vCPUs, summing to 40 min.", "r²SCAN single point (80 atoms, 5×5×5 k-mesh, spin-polarised): 12 min on 32 vCPUs (Intel Xeon).", "r²SCAN relaxation, 10 runs: from 26 s (20 atoms, 72 k-points, spin-polarised, 6 steps) to 8.0 min (80 atoms, 48 k-points, 7 steps) on 16 vCPUs, summing to 33 min.", "r²SCAN single point with band energies (20 atoms, 200 k-points, bands at 148 k-points): 29 s on 16 vCPUs (Intel Xeon).", "The learned potential PET-OMat, relaxations of the shaken end members, with the choice of their supercell (80 atoms): 28 s on 4 vCPUs (AMD EPYC).", "icet and the learned potential PET-OMat, search for a special quasirandom structure, and its relaxation to start DFT from (80 atoms): 69 s on 4 vCPUs (AMD EPYC).", "r²SCAN relaxation, unconverged, 2 runs (80 atoms, 48 k-points, 6 steps): 12 min and 35 min (spin-polarised) on 16 vCPUs (Intel Xeon).", "Together these used 39 vCPU-hours.", "Its runs, timed or not, include those on its pure end members."]}}